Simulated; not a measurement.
{"series": "Binding of C₂H₃N₃, to give M(III) with 1 × 1,2,4-triazole, at a net charge of +3", "what_changes": "the element M", "about": "These values are gathered from the members' own records, and the series may have further members that aren't given here. A pair of members is compared in the methods that have both. The methods disagree on it if two put it in opposite orders, each by more than any stated margin, and it's otherwise too close to tell if one is within that margin. Signs are counted likewise. A percentage is null where the mean size is within the margin. Agreement between methods doesn't show that they're right.", "quantities": [{"quantity": "log₁₀ K of binding, with 12 outer waters", "methods_and_checks": ["Single points in def2-TZVPD and SMD water, with any CCSD(T) in a local approximation (DLPNO) and near its basis limit, on B3LYP-D4's structures and vibrations of the lowest forms that a learned potential proposed, at 25 °C. Any CCSD(T) has ωB97M-V's outer waters. All methods share their arrangements, which scatter by about 6 kJ/mol a solute, so small differences between members may be chance. Against 553 binding constants that were measured, or follow from measured constants, ωB97M-V's values with 12 outer waters were 2.5 powers of ten off on average (50% of their mean size), with a mean error of +1.8. The other methods' average misses were: PBE0-D3(BJ) 3.3, r²SCAN-D4 2.9, CCSD(T) 2.5 (on 131). Between like-charged cases that differ only in the ion or the ligand, the 2741 changes were off by 67% of their measured mean size, and 92% of the 1754 of a power of ten or more had the right sign. Within one oxidation state, the 2708 changes were off by 67% of their measured mean size, and 92% of the 1736 of a power of ten or more had the right sign. The check of ωB97M-V, whose marks were 2 powers of ten, 50% and 85%, was missed."], "members": [{"member": "Cr", "note": "[Cr(H₂O)₆]³⁺ + C₂H₃N₃ ⇌ [Cr(C₂H₃N₃)(H₂O)₅]³⁺ + H₂O.", "ωB97M-V": 3.9, "PBE0-D3(BJ)": 3.7, "r²SCAN-D4": 3.7}, {"member": "Fe", "note": "[Fe(H₂O)₆]³⁺ + C₂H₃N₃ ⇌ [Fe(C₂H₃N₃)(H₂O)₅]³⁺ + H₂O.", "ωB97M-V": -0.1, "PBE0-D3(BJ)": 0.4, "r²SCAN-D4": 0.0}, {"member": "Co", "note": "[Co(H₂O)₆]³⁺ + C₂H₃N₃ ⇌ [Co(C₂H₃N₃)(H₂O)₅]³⁺ + H₂O.", "ωB97M-V": 6.4, "PBE0-D3(BJ)": 6.4, "r²SCAN-D4": 6.7, "CCSD(T)": 7.3}, {"member": "Ga", "note": "[Ga(H₂O)₆]³⁺ + C₂H₃N₃ ⇌ [Ga(C₂H₃N₃)(H₂O)₅]³⁺ + H₂O.", "ωB97M-V": 3.7, "PBE0-D3(BJ)": 3.7, "r²SCAN-D4": 3.4, "CCSD(T)": 4.2}, {"member": "Ru", "note": "[Ru(H₂O)₆]³⁺ + C₂H₃N₃ ⇌ [Ru(C₂H₃N₃)(H₂O)₅]³⁺ + H₂O.", "ωB97M-V": 6.7, "PBE0-D3(BJ)": 6.8, "r²SCAN-D4": 7.0}, {"member": "Rh", "note": "[Rh(H₂O)₆]³⁺ + C₂H₃N₃ ⇌ [Rh(C₂H₃N₃)(H₂O)₅]³⁺ + H₂O.", "ωB97M-V": 10.0, "PBE0-D3(BJ)": 10.1, "r²SCAN-D4": 10.4, "CCSD(T)": 11.2}, {"member": "In", "note": "[In(H₂O)₆]³⁺ + C₂H₃N₃ ⇌ [In(C₂H₃N₃)(H₂O)₅]³⁺ + H₂O. Its record lists a doubt.", "ωB97M-V": 2.1, "PBE0-D3(BJ)": 2.2, "r²SCAN-D4": 1.7, "CCSD(T)": 2.3}, {"member": "Ir", "note": "[Ir(H₂O)₆]³⁺ + C₂H₃N₃ ⇌ [Ir(C₂H₃N₃)(H₂O)₅]³⁺ + H₂O.", "ωB97M-V": 11.2, "PBE0-D3(BJ)": 11.7, "r²SCAN-D4": 12.4, "CCSD(T)": 12.3}, {"member": "Au", "note": "[Au(H₂O)₄]³⁺ + C₂H₃N₃ ⇌ [Au(C₂H₃N₃)(H₂O)₃]³⁺ + H₂O.", "ωB97M-V": 8.9, "PBE0-D3(BJ)": 8.8, "r²SCAN-D4": 8.0, "CCSD(T)": 10.3}, {"member": "Bi", "note": "[Bi(H₂O)₈]³⁺ + C₂H₃N₃ ⇌ [Bi(C₂H₃N₃)(H₂O)₇]³⁺ + H₂O.", "ωB97M-V": 1.2, "PBE0-D3(BJ)": 0.8, "r²SCAN-D4": 0.7}], "agreement": {"margin": 0.5, "all methods": {"on_each_member's_sign": {"agree": 9, "disagree": 0, "too_close_to_tell": 1}, "on_each_pair's_order": {"agree": 42, "disagree": 0, "too_close_to_tell": 3}}, "PBE0-D3(BJ) against ωB97M-V": {"on_each_member's_sign": {"agree": 9, "disagree": 0, "too_close_to_tell": 1}, "on_each_pair's_order": {"agree": 42, "disagree": 0, "too_close_to_tell": 3}, "mean_difference": 0.06, "mean_absolute_difference_as_percent_of_the_mean_size": 3.7, "mean_absolute_difference_in_changes_between_members_as_percent_of_their_mean_size": 6.9}, "r²SCAN-D4 against ωB97M-V": {"on_each_member's_sign": {"agree": 9, "disagree": 0, "too_close_to_tell": 1}, "on_each_pair's_order": {"agree": 43, "disagree": 0, "too_close_to_tell": 2}, "mean_difference": 0.0, "mean_absolute_difference_as_percent_of_the_mean_size": 8.5, "mean_absolute_difference_in_changes_between_members_as_percent_of_their_mean_size": 14.8}, "CCSD(T) against ωB97M-V": {"on_each_member's_sign": {"agree": 6, "disagree": 0}, "on_each_pair's_order": {"agree": 15, "disagree": 0}, "mean_difference": 0.883, "mean_absolute_difference_as_percent_of_the_mean_size": 12.5, "mean_absolute_difference_in_changes_between_members_as_percent_of_their_mean_size": 12.4}}}, {"quantity": "log₁₀ K of binding, with no outer waters", "methods_and_checks": ["Single points in def2-TZVPD and SMD water, with any CCSD(T) in a local approximation (DLPNO) and near its basis limit, on B3LYP-D4's structures and vibrations of the lowest forms that a learned potential proposed, at 25 °C. Each species' form was chosen by ωB97M-V, allowing for outer waters, and so needn't be its lowest without them, or in another method. Against 553 binding constants that were measured, or follow from measured constants, ωB97M-V's values with no outer waters were 9.3 powers of ten off on average (185% of their mean size), with a mean error of +9.3. The other methods' average misses were: PBE0-D3(BJ) 10.0, r²SCAN-D4 10.1, LC-ωPBE-D3(BJ) 10.4, CCSD(T) 9.1 (on 188). Between like-charged cases that differ only in the ion or the ligand, the 2741 changes were off by 121% of their measured mean size, and 93% of the 1754 of a power of ten or more had the right sign. Within one oxidation state, the 2708 changes were off by 120% of their measured mean size, and 93% of the 1736 of a power of ten or more had the right sign. The check of ωB97M-V, whose marks were 2 powers of ten, 50% and 85%, was missed."], "members": [{"member": "Cr", "note": "[Cr(H₂O)₆]³⁺ + C₂H₃N₃ ⇌ [Cr(C₂H₃N₃)(H₂O)₅]³⁺ + H₂O.", "ωB97M-V": 3.1, "PBE0-D3(BJ)": 3.9, "r²SCAN-D4": 2.9, "LC-ωPBE-D3(BJ)": 4.6}, {"member": "Fe", "note": "[Fe(H₂O)₆]³⁺ + C₂H₃N₃ ⇌ [Fe(C₂H₃N₃)(H₂O)₅]³⁺ + H₂O.", "ωB97M-V": 1.6, "PBE0-D3(BJ)": 2.5, "r²SCAN-D4": 1.8, "LC-ωPBE-D3(BJ)": 2.9}, {"member": "Co", "note": "[Co(H₂O)₆]³⁺ + C₂H₃N₃ ⇌ [Co(C₂H₃N₃)(H₂O)₅]³⁺ + H₂O.", "ωB97M-V": 7.4, "PBE0-D3(BJ)": 8.4, "r²SCAN-D4": 7.9, "LC-ωPBE-D3(BJ)": 9.6, "CCSD(T)": 8.3}, {"member": "Ga", "note": "[Ga(H₂O)₆]³⁺ + C₂H₃N₃ ⇌ [Ga(C₂H₃N₃)(H₂O)₅]³⁺ + H₂O.", "ωB97M-V": 2.3, "PBE0-D3(BJ)": 2.7, "r²SCAN-D4": 1.7, "LC-ωPBE-D3(BJ)": 3.5, "CCSD(T)": 2.8}, {"member": "Ru", "note": "[Ru(H₂O)₆]³⁺ + C₂H₃N₃ ⇌ [Ru(C₂H₃N₃)(H₂O)₅]³⁺ + H₂O.", "ωB97M-V": 8.9, "PBE0-D3(BJ)": 10.5, "r²SCAN-D4": 10.3, "LC-ωPBE-D3(BJ)": 10.3}, {"member": "Rh", "note": "[Rh(H₂O)₆]³⁺ + C₂H₃N₃ ⇌ [Rh(C₂H₃N₃)(H₂O)₅]³⁺ + H₂O.", "ωB97M-V": 10.2, "PBE0-D3(BJ)": 11.6, "r²SCAN-D4": 11.2, "LC-ωPBE-D3(BJ)": 11.9, "CCSD(T)": 11.4}, {"member": "In", "note": "[In(H₂O)₆]³⁺ + C₂H₃N₃ ⇌ [In(C₂H₃N₃)(H₂O)₅]³⁺ + H₂O. Its record lists a doubt.", "ωB97M-V": 1.5, "PBE0-D3(BJ)": 2.1, "r²SCAN-D4": 1.3, "LC-ωPBE-D3(BJ)": 2.5, "CCSD(T)": 1.7}, {"member": "Ir", "note": "[Ir(H₂O)₆]³⁺ + C₂H₃N₃ ⇌ [Ir(C₂H₃N₃)(H₂O)₅]³⁺ + H₂O.", "ωB97M-V": 11.1, "PBE0-D3(BJ)": 12.8, "r²SCAN-D4": 12.5, "LC-ωPBE-D3(BJ)": 12.6, "CCSD(T)": 12.3}, {"member": "Au", "note": "[Au(H₂O)₄]³⁺ + C₂H₃N₃ ⇌ [Au(C₂H₃N₃)(H₂O)₃]³⁺ + H₂O.", "ωB97M-V": 15.7, "PBE0-D3(BJ)": 17.0, "r²SCAN-D4": 16.0, "LC-ωPBE-D3(BJ)": 17.5, "CCSD(T)": 17.1}, {"member": "Bi", "note": "[Bi(H₂O)₈]³⁺ + C₂H₃N₃ ⇌ [Bi(C₂H₃N₃)(H₂O)₇]³⁺ + H₂O.", "ωB97M-V": -0.4, "PBE0-D3(BJ)": 0.4, "r²SCAN-D4": -0.4, "LC-ωPBE-D3(BJ)": 0.6}], "agreement": {"margin": 0.5, "all methods": {"on_each_member's_sign": {"agree": 9, "disagree": 0, "too_close_to_tell": 1}, "on_each_pair's_order": {"agree": 42, "disagree": 0, "too_close_to_tell": 3}}, "PBE0-D3(BJ) against ωB97M-V": {"on_each_member's_sign": {"agree": 9, "disagree": 0, "too_close_to_tell": 1}, "on_each_pair's_order": {"agree": 43, "disagree": 0, "too_close_to_tell": 2}, "mean_difference": 1.05, "mean_absolute_difference_as_percent_of_the_mean_size": 16.9, "mean_absolute_difference_in_changes_between_members_as_percent_of_their_mean_size": 8.3}, "r²SCAN-D4 against ωB97M-V": {"on_each_member's_sign": {"agree": 9, "disagree": 0, "too_close_to_tell": 1}, "on_each_pair's_order": {"agree": 42, "disagree": 0, "too_close_to_tell": 3}, "mean_difference": 0.38, "mean_absolute_difference_as_percent_of_the_mean_size": 9.3, "mean_absolute_difference_in_changes_between_members_as_percent_of_their_mean_size": 13.2}, "LC-ωPBE-D3(BJ) against ωB97M-V": {"on_each_member's_sign": {"agree": 9, "disagree": 0, "too_close_to_tell": 1}, "on_each_pair's_order": {"agree": 44, "disagree": 0, "too_close_to_tell": 1}, "mean_difference": 1.46, "mean_absolute_difference_as_percent_of_the_mean_size": 23.5, "mean_absolute_difference_in_changes_between_members_as_percent_of_their_mean_size": 7.0}, "CCSD(T) against ωB97M-V": {"on_each_member's_sign": {"agree": 6, "disagree": 0}, "on_each_pair's_order": {"agree": 15, "disagree": 0}, "mean_difference": 0.9, "mean_absolute_difference_as_percent_of_the_mean_size": 11.2, "mean_absolute_difference_in_changes_between_members_as_percent_of_their_mean_size": 8.4}}}, {"quantity": "the product's shortest bond from the centre to that ligand, in Å", "methods_and_checks": ["B3LYP-D4 in C-PCM water, with no outer waters. Each species' form was chosen by ωB97M-V, allowing for outer waters, and so needn't be its lowest without them, or in another method."], "members": [{"member": "Cr", "note": "In [Cr(C₂H₃N₃)(H₂O)₅]³⁺.", "B3LYP-D4": 2.023}, {"member": "Fe", "note": "In [Fe(C₂H₃N₃)(H₂O)₅]³⁺.", "B3LYP-D4": 2.064}, {"member": "Co", "note": "In [Co(C₂H₃N₃)(H₂O)₅]³⁺.", "B3LYP-D4": 1.899}, {"member": "Ga", "note": "In [Ga(C₂H₃N₃)(H₂O)₅]³⁺.", "B3LYP-D4": 1.998}, {"member": "Ru", "note": "In [Ru(C₂H₃N₃)(H₂O)₅]³⁺.", "B3LYP-D4": 2.029}, {"member": "Rh", "note": "In [Rh(C₂H₃N₃)(H₂O)₅]³⁺.", "B3LYP-D4": 1.992}, {"member": "In", "note": "In [In(C₂H₃N₃)(H₂O)₅]³⁺.", "B3LYP-D4": 2.194}, {"member": "Ir", "note": "In [Ir(C₂H₃N₃)(H₂O)₅]³⁺.", "B3LYP-D4": 2.009}, {"member": "Au", "note": "In [Au(C₂H₃N₃)(H₂O)₃]³⁺.", "B3LYP-D4": 1.986}, {"member": "Bi", "note": "In [Bi(C₂H₃N₃)(H₂O)₇]³⁺.", "B3LYP-D4": 2.473}]}]}